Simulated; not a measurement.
{"formula": "HfTiO4", "space_group": "P1", "property": "lattice thermal conductivity", "of": {"temperature_K": 300}, "method": {"name": "the phonons' Boltzmann equation with three-phonon, four-phonon and isotope scattering, and wave-like tunnelling between branches, on forces from r²SCAN", "program": "The DFT code, phono3py 4.13 and FourPhonon 1.3, with our own scripts for the force constants", "known_error": "In our test of r²SCAN near 300 K on 44 crystals that are bonded in three dimensions, it lay typically 13% above single crystals' measured values and 50% above polycrystals', and one in ten was off by a factor of 2."}, "notes": ["Hf and Ti are ordered here on sites with like surroundings, over which a real sample may mix them at random. The conductivity is the ordered model's. Scattering by disorder is left out, so the disordered alloy's may be several times lower, above all where it mixes unlike masses.", "The conductivity is a mean over directions, for the perfect lattice as it is at 0 K, whether or not that survives to this temperature.", "The force constants were fitted to the forces in 296 randomly displaced supercells, with Born charges found by perturbation theory with r²SCAN.", "The strongest bonds set the cubic forces' share, which says little of a loosely held atom.", "The carriers' medians are weighted by the heat that each mode carries, and that of the free path needn't be the product of the other two. These medians follow whichever modes still carry the heat, so more scattering can raise them.", "Branches are counted from the lowest at each wavevector.", "The phonons' mesh has 315 wavevectors, and a listed mode's share of the heat is that of all its equivalent wavevectors together. The modes nearest Γ also stand for the longer waves that the mesh misses, so their shares, and those of the lowest frequencies, depend on the mesh.", "Tunnelling between branches is in the conductivity, and is left out of the shares of the heat and of the medians.", "An element's sites are numbered in the order in which the structure lists them.", "Wavevectors q are in the reciprocal axes of the conventional cell.", "The values leave out spin–orbit coupling.", "The remaining notes are on the crystal's structure and ground state.", "In a wide-gap oxide of Ti, V, Nb, Ta, Mo or W, the gap in r²SCAN is typically 0 to 15% below the measured edge of absorption, by our tests."], "values": {"conductivity_W_per_m_K": 3.6, "conductivity_by_axis_W_per_m_K": {"a": 4.2, "b": 2.8, "c": 4.0}, "isotopically_pure_conductivity_W_per_m_K": 3.7, "conductivity_in_100_nm_grains_W_per_m_K": 2.6, "conductivity_by_axis_within_one_100_nm_grain_W_per_m_K": {"a": 2.9, "b": 2.2, "c": 2.8}, "frequency_below_which_heat_is_carried_in_100_nm_grains_cm-1": {"50%": 65, "90%": 281}, "percent_of_heat_by_the_lowest_three_branches_in_100_nm_grains": 61, "lattice_thermal_diffusivity_mm2_per_s": 1.3, "isochoric_heat_capacity_MJ_per_m3_K": 2.78, "heat_carriers": {"median_free_path_nm": 39, "median_speed_km_per_s": 2.8, "median_lifetime_ps": 13, "percent_of_heat_capacity_that_carries_half_the_heat": 0.39}, "frequency_below_which_heat_is_carried_cm-1": {"50%": 52, "90%": 200}, "percent_of_heat_by_frequency_cm-1": {"0 to 50": 46, "50 to 100": 34, "100 to 150": 6, "150 to 200": 4, "200 to 250": 2, "250 to 300": 2, "300 to 350": 2, "over 350": 4}, "percent_of_heat_by_branch": {"1": 21, "2": 31, "3": 21, "4": 4, "5": 3, "6": 1, "7 to 72": 19}, "modes_that_carry_the_most_heat": [{"branch": 3, "at": "q = (1/9, 0, 0)", "equivalent_wavevectors": 2, "frequency_cm-1": 52, "speed_km_per_s": 6.2, "lifetime_ps": 26, "percent_of_heat": 6.1}, {"branch": 3, "at": "q = (0, 0, 1/5)", "equivalent_wavevectors": 2, "frequency_cm-1": 44, "speed_km_per_s": 6.1, "lifetime_ps": 24, "percent_of_heat": 4.3}, {"branch": 2, "at": "q = (0, 0, 1/5)", "equivalent_wavevectors": 2, "frequency_cm-1": 26, "speed_km_per_s": 3.8, "lifetime_ps": 61, "percent_of_heat": 4.2}, {"branch": 2, "at": "q = (1/9, 0, 0)", "equivalent_wavevectors": 2, "frequency_cm-1": 30, "speed_km_per_s": 3.6, "lifetime_ps": 47, "percent_of_heat": 3.8}, {"branch": 3, "at": "q = (0, 1/7, 0)", "equivalent_wavevectors": 2, "frequency_cm-1": 48, "speed_km_per_s": 5.2, "lifetime_ps": 14, "percent_of_heat": 2.6}, {"branch": 1, "at": "q = (0, 0, 1/5)", "equivalent_wavevectors": 2, "frequency_cm-1": 20, "speed_km_per_s": 3.2, "lifetime_ps": 44, "percent_of_heat": 2.1}, {"branch": 2, "at": "q = (0, 1/7, −1/5)", "equivalent_wavevectors": 2, "frequency_cm-1": 38, "speed_km_per_s": 3.4, "lifetime_ps": 27, "percent_of_heat": 1.7}, {"branch": 2, "at": "q = (1/9, 0, 1/5)", "equivalent_wavevectors": 2, "frequency_cm-1": 34, "speed_km_per_s": 3.0, "lifetime_ps": 38, "percent_of_heat": 1.7}], "heat_capacity_weighted_anharmonic_linewidth_percent_of_frequency": 2.3, "cubic_forces_at_classical_thermal_displacements_percent_of_harmonic": 14, "four_phonon_percent_of_heat_carrying_phonons_scattering": 4, "tunnelling_percent_of_conductivity": 17}, "structure": {"cell": {"a": 4.753, "b": 5.609, "c": 10.083, "alpha": 90.34, "beta": 91.18, "gamma": 90.11}, "sites": [["Hf", "1a", 0, 0, 0], ["Hf", "1a", 0.004, 0.0089, 0.4955], ["Hf", "1a", 0.0099, 0.3785, 0.7545], ["Hf", "1a", 0.5113, 0.5134, 0.4921], ["Ti", "1a", 0.0044, 0.3795, 0.2435], ["Ti", "1a", 0.5012, 0.8626, 0.7501], ["Ti", "1a", 0.5002, 0.8772, 0.2459], ["Ti", "1a", 0.5044, 0.515, 1.0023], ["O", "1a", 0.2124, 0.3056, 0.4047], ["O", "1a", 0.2282, 0.075, 0.1707], ["O", "1a", 0.2414, 0.2994, 0.9241], ["O", "1a", 0.2514, 0.0775, 0.6676], ["O", "1a", 0.2629, 0.5744, 0.1598], ["O", "1a", 0.2825, 0.5877, 0.659], ["O", "1a", 0.2755, 0.7895, 0.9046], ["O", "1a", 0.297, 0.8061, 0.4044], ["O", "1a", 0.7012, 0.8023, 0.0878], ["O", "1a", 0.7207, 0.5807, 0.8464], ["O", "1a", 0.7338, 0.7962, 0.5942], ["O", "1a", 0.7528, 0.5846, 0.327], ["O", "1a", 0.7567, 0.082, 0.3271], ["O", "1a", 0.77, 0.0725, 0.8292], ["O", "1a", 0.7727, 0.3116, 0.0832], ["O", "1a", 0.7896, 0.2965, 0.5833]], "relaxed_in": "r²SCAN", "starting_structure": "a calculated one from the Materials Project"}, "ground_state": {"method": "r²SCAN", "program": "dft", "energy_above_hull_meV_per_atom": 29, "magnetic_order": "none"}, "notes_on_the_results": {"notes": ["The conductivity would be 3% higher without four-phonon scattering, and unchanged in the relaxation-time approximation.", "Our own correction for the longest sound waves, which phono3py's mesh samples poorly, gives 16% of the conductivity.", "The grains' walls are taken to scatter every phonon. The conductivity in grains includes 0.62 W/(m K) of tunnelling, which was calculated again with the walls' scattering added to the modes' widths. The values by axis within one grain include tunnelling.", "Tunnelling isn't calculated again for the mean values without four-phonon scattering and with one isotope of each element, but is held at 0.61 W/(m K).", "By the fitted force constants, the lowest optical mode at Γ is 74 cm⁻¹, with 81% of its kinetic energy on Hf (42% on Hf1 and 21% on Hf2) and 13% on O; and the lowest mode of the waves that double the cell, at q = (0, 0, 1/2), is 47 cm⁻¹, moving the atoms mostly along b, with 78% of its kinetic energy on Hf (26% on Hf2 and 26% on Hf3) and 15% on O. A mode can be low because its atoms are heavy, so these shares needn't show which atom is held most loosely.", "A separate calculation of its harmonic spectrum, by frozen waves, found no imaginary mode at its own wavevectors."]}, "run_times": {"this_property": ["Drawing of randomly displaced supercells: 10 s on 4 vCPUs (Intel Xeon).", "r²SCAN single point, 298 runs: from 6 s (72 atoms, 6 k-points) to 56 s (120 atoms, 6 k-points) on 16 vCPUs, summing to 95 min.", "r²SCAN single point, 2 runs (96 atoms, 2 k-points): 14 to 16 s each on 4 vCPUs (AMD EPYC).", "r²SCAN DFPT permittivity and Born charges with their ground state (24 atoms, 32 k-points, further k-points of its own for the field's response): 57 s on 16 vCPUs (Intel Xeon).", "phono3py and FourPhonon, phonon Boltzmann transport with three-phonon scattering and randomly sampled four-phonon processes, after a fit of force constants to given forces (24 atoms, 315 three-phonon q-points): 85 min on 16 vCPUs (AMD EPYC).", "Together these used 48 vCPU-hours."]}}